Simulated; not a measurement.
{"property": "capture of carriers at a defect's level", "host": "monoclinic HfO₂", "formula": "HfO2", "space_group": "P2_1/c", "defect": "La on a site of Hf next to Sn on a site of Hf", "symbol": "La_Hf–Sn_Hf", "level": "(+2/+1)", "series": ["Capture at the levels of La_Hf–Sn_Hf in monoclinic HfO₂", "Capture at the (+2/+1) level of La_Hf in monoclinic HfO₂, alone and with a neighbouring defect", "Capture at the (+2/+1) level of Sn_Hf in monoclinic HfO₂, alone and with a neighbouring defect"], "method": "Every value is calculated by DFT, and not measured, in our plane-wave PAW DFT code. Each is under its method's name: the screened hybrid HSE06; DD-r²SCAN, which is r²SCAN with a share of 1/ε∞ = 0.22 of unscreened exact exchange; the middle-range hybrid HISS; or plain r²SCAN, whose gap is too narrow. The cell has 144 sites, on r²SCAN's lattice, with one mean-value k-point and smooth cutoffs centred on 510 eV (HSE06 and HISS) and 540 eV (DD-r²SCAN and r²SCAN). Each charge's start came from a search of many sites, shapes and spins in r²SCAN and HSE06, on an earlier build. HSE06 relaxed those starts. To find two states that a downhill path joins, one charge's structure is then given the other charge and relaxed. Each method relaxed both states at those spins, and followed each along the line through the minima, with closed shells kept unpolarised. Lower electronic states were searched for at both minima's structures, and not at the other points. The points take a looser SCF tolerance than the default, which moved a test's energy by under 0.2 meV. Where the carrier leaves its orbital on the defect, the difference of the two curves is extended as a straight line. Levels have Kumagai and Oba's correction (Phys. Rev. B 89, 195205), and count from that method's own band edges. The ions beyond the cell are added, as a second vibration that a point charge displaces, to the relaxation energies, Huang–Rhys factors, light, barriers and cross-sections. Cross-sections follow Alkauskas, Yan and Van de Walle (Phys. Rev. B 90, 075202), on each method's anharmonic curves. All take HSE06's electron–phonon coupling with the bands within 26 meV of the edge, uncorrected for the cell's charge, and a point charge's Sommerfeld factor at HSE06's harmonic mean mass. That analysis is by our own code. There is no spin–orbit coupling, dispersion term, vibrational entropy or narrowing of the gap by vibrations.", "lab_check": {"result": "This kind missed most of the marks that were set before it was compared with measurements. Only its levels passed. The figures are HSE06's, mostly for Si, Ge and GaN, and no gate oxide or silicon nitride was checked.", "levels": "Passed in HSE06 and DD-r²SCAN, and missed in the other two. 55 of 57 were found, and missed by 0.13 eV on average (10% of the gap), and by up to 0.67. DD-r²SCAN's missed by 0.13, HISS's by 0.18 and r²SCAN's by 0.28. Differences within a host missed by 0.14 eV, which is 90% of their mean size, though those over 0.2 eV had the right sign in 93% of pairs. The only three in oxides (Ga₂O₃ and ZnO) were all about 0.4 eV too shallow (34 to 71% of their depth). HSE06's gaps of GaN and AlN are 8% too narrow, and the other hybrids' 5 to 16% too wide. Oxides' gaps may be further off.", "relaxation_energies": "Missed. 20 were too large by 0.17 eV on average (53% of the measured mean), as an offset and not a factor, and the other hybrids' were larger still. In GaN about 0.07 eV of that comes from how the measured ones are defined. Changes within a host were good to 28%, and those over 0.1 eV had the right sign in 96% of pairs. Ten phonon energies were 37% too low, largely as they leave out the ions beyond the cell.", "light": "Missed. All 16 energies were too low, by 0.45 eV on average (17%; DD-r²SCAN's missed by 12% and HISS's by 11%) and by up to 1.3 in ZnO, though changes over 0.2 eV within a host all had the right sign. Ten widths in GaN were within 11% on average, but their order was unreliable.", "cross_sections": "Missed badly. 30 of 44 got a value. The 16 that release under three times their relaxation energy were off by a median factor of 10, and by up to 10⁵. The other 14 were off by a median factor of about 6,000, and by up to 10¹⁰ or more, nearly all too low, as were all 7 at attractive centres.", "barriers": "Missed. The cross-sections' own had a value for only 11, which missed by 0.02 eV on average, or as much as their size. Of the 16 classical barriers on the curves, 8 were under 0.1 eV, and the rest were 0.12 to 2.3 eV. So a high barrier or a small cross-section here doesn't show that the real capture is slow."}, "known_error": "A random sample, of 69 levels of 25 defects, was repeated in HSE06 in a cell about twice as large, at one k-point. In gaps over 2 eV the levels moved by 0.3% of the gap on average, the relaxation energies by 1.5% of their mean and the barriers by 5% of theirs. In narrower gaps those were 1.3%, 7% and 27%, the last mostly in a few cases. Cross-sections typically moved under twofold, but at worst by over 10⁵ (in Ge). By the later, fuller set of those repeats, about one in nine distances between the minima, and one in seven Huang–Rhys factors, moved by 10% or more. Searching 26 crossings in all coordinates changed their barriers by about 20% of their mean, and lowered 5 by over 0.1 eV. In a small cell, VASP's HSE06 repeated 172 sums of the two relaxation energies to 0.3% of their mean in the wider gaps, and to 0.5% in the narrower. In one more it ended in another electronic state, and was 55% higher. A barrier that rests on an extended curve is rough. Searching 61 defects again, with three times the random moves, found a lower state at 7 of their 183 stable charges (4%).", "definitions": "Q is the mass-weighted distance along the straight line from the higher charge's minimum (x = 0) to the lower's (x = 1). A charge's relaxation energy is its energy at the other's structure above its own minimum. Its phonon energy is from the cell's curvature along Q about that minimum, and its Huang–Rhys factor counts the phonons in its relaxation. A barrier on the curves is the least classical energy at which the two states meet, with the carrier at its band's edge. Tunnelling or a crossing off the line can make a real activation energy far lower, and a repulsive centre's field adds to it. Marcus's is (released − λ)²/4λ, for the mean relaxation energy λ, where the two are within twofold. A capture is inverted if it releases more than the final charge's relaxation energy. Light's energies are vertical ones, between the level and that band's edge. They're given where they lie in the gap and both charges keep the carrier on the defect, and don't show that it glows. A width is at half height, for a Gaussian. It takes one vibration along the line for all those in the cell, and so is narrower than they would give wherever soft and stiff ones both take part. A cross-section is for direct capture by many phonons alone, into one final structure, and is the coefficient over √(3kT/m), with the density-of-states mass. It leaves out capture through excited or hydrogen-like states, other vibrations, Auger capture and light, so a real one can be far larger. The carrier is taken to be in its band, though many oxides trap holes by themselves. A host's atom between the sites, with an empty site beside it, has sometimes just swung aside by about 1 Å, with its bonds whole. A small v is a vacancy.", "notes_with_values_in_HSE06_unless_they_name_another_method": ["In this host HSE06 traps a hole with no defect, about 0.11 eV from its band's edge. So a defect binds one only by as much as its level is deeper than that.", "Some of these results are doubtful; see the notes after them."], "band_gap_eV": {"HSE06": 5.72, "DD-r²SCAN": 6.58, "HISS": 6.58, "r²SCAN": 4.59}, "level_above_valence_band_eV": {"HSE06": 0.24, "DD-r²SCAN": 0.73, "HISS": 0.77}, "distance_between_the_minima_u½Å": {"HSE06": 3.3, "DD-r²SCAN": 3.55, "HISS": 3.73}, "longest_move_of_an_atom_Å": {"HSE06": 0.15, "DD-r²SCAN": 0.16, "HISS": 0.16}, "part_of_each_relaxation_energy_from_ions_beyond_the_cell_eV": 0.28, "states": [{"charge": 2, "net_spin_μB": 3, "structure_in_HSE06": "One La lies on a 7-fold site of Hf, with 7 O at 2.34 to 2.47 Å. One Sn lies on a 7-fold site of Hf, with 6 O at 2.00 to 2.14 Å. Those two atoms are 3.80 Å apart.", "relaxation_is_a_rough_one_from_an_extended_curve_in": "HSE06, DD-r²SCAN and HISS", "relaxation_energy_eV": {"HSE06": 1.04, "DD-r²SCAN": 1.24, "HISS": 1.35}, "phonon_energy_meV": {"HSE06": 25, "DD-r²SCAN": 25, "HISS": 26}, "Huang_Rhys_factor": {"HSE06": 34.0, "DD-r²SCAN": 41.0, "HISS": 45.0}}, {"charge": 1, "net_spin_μB": 2, "structure_in_HSE06": "One La lies on a 7-fold site of Hf, with 7 O at 2.30 to 2.46 Å. One Sn lies on a 7-fold site of Hf, with 6 O at 2.00 to 2.14 Å. Those two atoms are 3.83 Å apart.", "relaxation_energy_eV": {"HSE06": 1.27, "DD-r²SCAN": 1.39, "HISS": 1.49}, "phonon_energy_meV": {"HSE06": 28, "DD-r²SCAN": 28, "HISS": 28}, "Huang_Rhys_factor": {"HSE06": 38.0, "DD-r²SCAN": 43.0, "HISS": 47.0}}], "electron_capture": {"reaction": "La_Hf–Sn_Hf(+2) + e⁻ → La_Hf–Sn_Hf(+1)", "centre": "attractive", "energy_released_eV": {"HSE06": 5.48, "DD-r²SCAN": 5.85, "HISS": 5.81}, "barrier_rests_on_an_extended_curve_in": "HSE06, DD-r²SCAN and HISS", "barrier_on_the_curves_eV": {"HSE06": "over 2.5", "DD-r²SCAN": "over 2.5", "HISS": "over 2.5"}, "Marcus's_barrier_eV": {"HSE06": "over 2.5", "DD-r²SCAN": "over 2.5", "HISS": "over 2.5"}, "emitted_light_eV": {"HSE06": 4.2, "DD-r²SCAN": 4.46, "HISS": 4.32}, "its_width_at_0_K_eV": {"HSE06": 0.53, "DD-r²SCAN": 0.54, "HISS": 0.55}, "doubts_on_the_cross_section": "In HSE06 the capture releases over three times its relaxation energy, where one vibration gives far too little, and other routes usually take over. An attractive centre often captures much faster through its hydrogen-like states.", "direct_multiphonon_cross_section_at_300_K_cm²": {"HSE06": "under 1e-24", "DD-r²SCAN": "under 1e-24", "HISS": "under 1e-24"}, "in_HSE06": {"coupling_eV_per_u½Å": 0.013, "coupling_taken_at": "La_Hf–Sn_Hf(+2)", "Sommerfeld_factor_at_300_K": 21.0}}, "hole_capture": {"reaction": "La_Hf–Sn_Hf(+1) + h⁺ → La_Hf–Sn_Hf(+2)", "centre": "repulsive", "energy_released_eV": {"HSE06": 0.24, "DD-r²SCAN": 0.73, "HISS": 0.77}, "barrier_rests_on_an_extended_curve_in": "HSE06, DD-r²SCAN and HISS", "barrier_on_the_curves_eV": {"DD-r²SCAN": 0.06, "HISS": 0.07}, "Marcus's_barrier_eV": {"HSE06": 0.18, "DD-r²SCAN": 0.06, "HISS": 0.08}, "absorbed_light_that_frees_the_carrier_eV": {"HSE06": 1.52, "DD-r²SCAN": 2.12, "HISS": 2.26}, "direct_multiphonon_cross_section_at_300_K_cm²": {"HSE06": 3.7e-19, "DD-r²SCAN": 3e-17, "HISS": 1.8e-17}, "its_range_among_the_hybrids_in_decades": 1.9, "in_HSE06": {"coupling_eV_per_u½Å": 0.062, "coupling_taken_at": "La_Hf–Sn_Hf(+2)", "Sommerfeld_factor_at_300_K": 0.0014, "coefficient_at_300_K_cm³_per_s": 2.5e-12, "cross_section_cm²": {"150 K": 1.9e-21, "450 K": 4e-18}, "its_activation_energy_near_300_K_eV": 0.17}}, "agreement_between_methods": {"the_level_lies": {"in the gap's lower half": "HSE06, DD-r²SCAN and HISS"}, "the_lower_barrier_on_the_curves_is": {"the hole's": "HSE06, DD-r²SCAN and HISS"}, "the_electron's_capture_is": {"inverted": "HSE06, DD-r²SCAN and HISS"}, "the_hole's_capture_is": {"not inverted": "HSE06, DD-r²SCAN and HISS"}, "range_of_λ_among_the_hybrids_as_percent_of_its_mean": 21}, "atoms_in_HSE06": {"orbital_that_takes_the_carrier": "By Löwdin's projections at x = 0.5 and one k-point, which can make like atoms differ, it has 56% on O13 (mostly p), 6% on O9 (mostly p) and 5% on O15 (mostly p), and 20% on the half of the atoms that is furthest from the defect.", "bonds_and_near_distances_that_change_most_Å_from_+2_to_+1": ["Hf2–O14 2.153 → 2.293", "Hf1–O13 2.297 → 2.161", "Hf2–O13 2.197 → 2.066", "O13–Hf3 2.138 → 2.015", "Hf3–O16 2.159 → 2.241", "Hf3–O17 2.086 → 2.168"], "columns": "atom | place at x = 0, in Å from the defect's middle | move to x = 1, in Å | moments at x = 0 and 1, in μB | Bader charges likewise", "nearest_atoms": ["La1 | -1.35 1.31 0.26 | 0.01 0.03 0.02 | 0.06 0.05 | 2.22 2.21", "Sn1 | 1.35 -1.31 -0.26 | 0.01 -0.01 -0.01 | 0.00 0.00 | 2.62 2.62", "O1 | 0.76 0.31 0.77 | 0.00 -0.01 0.00 | 0.33 0.34 | -1.15 -1.15", "O2 | -0.48 -2.13 -0.35 | 0.03 -0.03 -0.01 | 0.00 0.00 | -1.36 -1.36", "O3 | 2.43 -2.70 -1.32 | 0.01 -0.01 -0.01 | 0.00 0.00 | -1.39 -1.39", "O4 | 2.05 -2.47 1.29 | 0.01 0.00 0.00 | 0.00 0.00 | -1.38 -1.38", "O5 | 0.49 -0.39 -1.92 | 0.04 -0.03 -0.02 | 0.00 0.00 | -1.36 -1.36", "O6 | 2.90 -0.06 -1.04 | 0.01 0.00 0.00 | 0.00 0.00 | -1.39 -1.40", "O7 | -0.71 2.12 2.37 | 0.00 0.00 0.03 | 0.01 0.01 | -1.34 -1.34", "O8 | -0.40 3.40 -0.21 | -0.01 0.02 0.00 | 0.51 0.49 | -1.02 -1.03", "O9 | -2.44 -0.15 -1.25 | 0.12 0.01 0.05 | 0.07 0.00 | -1.36 -1.39", "O10 | -2.69 -0.19 1.57 | 0.00 0.01 0.00 | 0.01 0.01 | -1.39 -1.39", "O11 | -2.62 2.60 -1.38 | -0.03 -0.02 0.01 | 0.01 0.01 | -1.39 -1.40", "O12 | -3.13 2.61 1.37 | 0.00 0.01 0.01 | 0.01 0.01 | -1.39 -1.39", "Hf1 | -3.82 -1.19 -0.02 | 0.00 0.04 -0.07 | 0.00 0.00 | 2.77 2.77", "Hf2 | -3.26 1.16 -2.77 | -0.08 -0.11 0.06 | 0.00 0.00 | 2.78 2.77", "O13 | -4.67 -0.34 -1.98 | 0.08 -0.09 0.00 | 0.74 0.00 | -0.86 -1.35", "O14 | -2.21 2.63 -3.94 | 0.00 0.00 0.01 | 0.00 0.00 | -1.40 -1.40", "Hf3 | -6.35 -1.62 -2.28 | 0.11 0.07 0.02 | 0.01 0.00 | 2.76 2.77", "O15 | -5.02 -3.00 -3.02 | -0.02 -0.07 0.00 | 0.04 0.01 | -1.35 -1.36", "O16 | -7.39 -2.61 -3.89 | 0.02 0.02 0.00 | 0.00 0.00 | -1.40 -1.40", "O17 | -7.83 -2.70 -1.28 | 0.03 0.02 0.00 | 0.00 0.00 | -1.40 -1.41"]}, "curves_in_HSE06": {"columns": "x | Q in u½Å | the cell's energy in eV above its own minimum, of La_Hf–Sn_Hf(+2) | of La_Hf–Sn_Hf(+1). Brackets mark a point that the curve leaves out, as one charge's electrons are changing their state there or before it, and a dash one that wasn't obtained.", "points": ["-1.72 | -5.67 | 2.601 | –", "-1.27 | -4.19 | 1.403 | –", "-0.84 | -2.78 | 0.607 | –", "-0.43 | -1.42 | 0.156 | (1.242)", "0.00 | 0.00 | 0.000 | 0.989", "0.25 | 0.83 | 0.049 | 0.566", "0.50 | 1.65 | 0.180 | 0.256", "0.75 | 2.48 | (0.343) | 0.065", "1.00 | 3.30 | (0.418) | 0.000", "1.37 | 4.52 | (0.566) | 0.147", "1.74 | 5.75 | (1.005) | 0.610", "2.11 | 6.97 | (1.778) | 1.411", "2.49 | 8.23 | (2.949) | 2.612"]}, "host_crystal": {"primitive_cell_Å": ["5.1136 0.0000 -0.0068", "0.0000 5.1816 0.0000", "-0.8647 0.0000 5.2237"], "supercell_matrix": [[-1, 2, -1], [1, 2, 1], [2, -1, -1]], "nearest_image_Å": 12.4, "means_over_directions_in_r²SCAN": {"optical_permittivity": 4.55, "static_permittivity": 17.6, "mean_longitudinal_optical_phonon_meV": 83}, "masses_of_one_band_and_valley_in_HSE06": {"electron": {"density_of_states": 1.6, "harmonic_mean": 1.3}, "hole": {"density_of_states": 3.1, "harmonic_mean": 2.7}}}, "notes_on_the_results": {"notes_with_values_in_HSE06_unless_they_name_another_method": ["The search for starts, in HSE06 or r²SCAN, met a state well under its own lowest La_Hf–Sn_Hf(+2), at this charge or another, in which the host had rearranged further or another defect had formed. That state wasn't taken as a start.", "The search for starts, in HSE06 or r²SCAN, met a state well under its own lowest La_Hf–Sn_Hf(+1), at this charge or another, in which the host had rearranged further or another defect had formed. That state wasn't taken as a start.", "In r²SCAN a carrier spread over the cell on relaxing, so there are no values.", "With no defect, this host traps two holes in HSE06 as an O–O bond, and this level is little deeper than that, if at all. "]}, "run_times": ["HSE06 relaxation and search for lower electronic states in our DFT code, 3 runs (144 atoms): 40 to 60 s each on one H100.", "HSE06 in our DFT code: both charges' relaxations, the points of both curves, and the searches for lower electronic states (144 atoms): 327 s on one H100.", "HSE06 relaxation of the perfect supercell, and band edges in the primitive cell, in our DFT code (144 atoms): 19 s on one H200.", "HSE06 electron–phonon couplings with the band edges in our DFT code (144 atoms): 130 s on one H100.", "DD-r²SCAN in our DFT code: both charges' relaxations, the points of both curves, and the searches for lower electronic states (144 atoms): 457 s on one H100.", "DD-r²SCAN relaxation of the perfect supercell, and band edges in the primitive cell, in our DFT code (144 atoms): 17 s on one H200.", "HISS in our DFT code: both charges' relaxations, the points of both curves, and the searches for lower electronic states (144 atoms): 501 s on one H100.", "HISS relaxation of the perfect supercell, and band edges in the primitive cell, in our DFT code (144 atoms): 49 s on one H200.", "r²SCAN in our DFT code: both charges' relaxations, the points of both curves, and the searches for lower electronic states (144 atoms): 2,333 s on 32 vCPUs (AMD EPYC 9755).", "r²SCAN relaxation of the perfect supercell, and band edges in the primitive cell, in our DFT code (144 atoms): 20 s on 32 vCPUs (AMD EPYC)."]}